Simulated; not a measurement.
{"formula": "Sr2Co2O5", "space_group": "Cc", "property": "the elastic constants, and the bulk, shear and Young's moduli, in a hybrid", "method": {"name": "small strains in a hybrid, starting from the crystal as relaxed in B3LYP", "program": "dft", "run_in": "B3LYP", "as_run": ["The DFT code strained the relaxed crystal in B3LYP. Its stresses aren't corrected for its coarse k-mesh, since we make no such correction for a magnetic insulator."], "in_general": "The crystal is strained slightly along each independent direction, in the hybrid that relaxed it and its own magnetic order. Each cell's atoms are relaxed on a coarse k-mesh, and r²SCAN's change of stress on a fine one corrects for that, except in a magnetic or correlated insulator, or where a strain nearly closes r²SCAN's gap. The moduli are Hill's means at 0 K. The DFT code relaxes the crystal and each strained cell's atoms, and gives the stresses. Our own scripts combine them and fit the constants."}, "notes": ["The DFT code strained the relaxed crystal in B3LYP. Its stresses aren't corrected for its coarse k-mesh, since we make no such correction for a magnetic insulator."], "values": {"bulk_modulus_in_GPa": 86, "shear_modulus_in_GPa": 46, "Young's_modulus_in_GPa": 117}, "structure": {"cell": {"a": 16.864, "b": 5.674, "c": 5.508, "beta": 108.82}, "sites": [["Sr", "4a", 0, 0.2348, 0], ["Sr", "4a", 0.2241, 0.2629, 0.2236], ["Co", "4a", 0.1213, 0.2516, 0.6249], ["Co", "4a", 0.3602, 0.1881, 0.8283], ["O", "4a", 0.1056, 0.4768, 0.3749], ["O", "4a", 0.1197, 0.0187, 0.8548], ["O", "4a", 0.2514, 0.2942, 0.7659], ["O", "4a", 0.3604, 0.1146, 0.487], ["O", "4a", 0.4619, 0.3053, 0.9873]], "relaxed_in": "B3LYP", "starting_structure": "a measured one from the Crystallography Open Database"}, "notes_on_the_results": {"notes": ["Elastic constants in GPa (atoms relaxed under strains of about 1%, x along a and y in the plane of a and b): C₁₁ = 121, C₁₂ = 63.6, C₁₃ = 54.7, C₂₂ = 145, C₂₃ = 51.6, C₃₃ = 175, C₄₄ = 47.1, C₅₅ = 46.5, C₆₆ = 55.6, C₁₅ = −16.5, C₂₅ = 5.0, C₃₅ = −1.9, C₄₆ = 3.7.", "A polycrystal, by Hill's mean: bulk modulus 85.8 GPa, shear modulus 46.1 GPa, Young's modulus 117 GPa, Poisson's ratio 0.27."]}, "run_times": {"this_calculation": ["B3LYP relaxation in a fixed cell for the elastic constants, 9 runs (18 atoms, 32 k-points, spin-polarised): from 2.4 min (2 steps) to 6.9 min (7 steps) on 16 vCPUs, summing to 33 min."]}}